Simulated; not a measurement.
{"material": "amorphous SiO₂/largely crystalline HfO₂ with an oxide layer of 50% Nb and 50% Sc", "family": "dipole layers between amorphous silica and largely crystalline hafnia", "design": {"dopant": "Sc", "codopant": "Nb", "share": 50}, "added_cations_1e14_per_cm2": {"Nb": 3.63, "Sc": 3.63}, "method": "Learned potentials made this structure. NEP89 quenched the two films, and PET-MAD relaxed them, and then, with every mass set to 25 u, melted the middle of the stack at 5000 K, held it at 3200 K for 4.5 ps, cooled it to 1400 K in 9 ps and then to 100 K, and relaxed it. r²SCAN at 500 eV (PAW, Γ point, dipole correction) then relaxed it for up to 12 steps, towards 0.12 eV/Å. Atoms tagged 0 stayed where the potentials put them, and those tagged 2 moved as one body. The undoped stacks' and crystalline oxides' values were calculated beforehand in the DFT code, with the same PAW files. A threshold shift is the vacuum step of a blank, which is the same stack with a layer of HfO₂, less this stack's.", "check_against_measurements": "This method missed its check: for six elements, differences between mean shifts were 0.32 V off, where 0.25 was allowed and predicting no change gives 0.44. That supports a large change's direction, and not its size. The other quantities are unchecked. No measured shift was compared for Nb. Measured with Sc alone, in other stacks: −0.05 V for a whole film of its oxide, with fixed charge taken out (Adachi et al., ECS Transactions 11(4), 157, 2007).", "limits": "There is no silicon channel, gate metal or fixed charge, and the layer was put at the interface by hand. The potentials have no explicit long-range electrostatics. PET-MAD's energies favour large dipoles more than r²SCAN's do, so it probably exaggerates differences between layers. The slab's free faces can set its gap. The melt's height is fixed by an assumed volume for each oxide, which the added thickness mostly repeats.", "note": "This is one small glass. Its step scatters from glass to glass by 0.6 to 1.2 V, depending on the layer, so only the mean of many is a prediction. A state's shares are as the DFT code divides it among the atoms, and another division would give other shares.", "zero_of_the_shifts": "The blank only adds HfO₂ to HfO₂, which should shift nothing, yet its vacuum step lies 0.26 ± 0.05 V from that of the stack with no layer, for an unknown cause. So the zero of these shifts is unsure by about that much, and those from the blank were mostly more negative than the measured ones. This layer's mean shift is negative from the blank and positive from the stack with no layer, so the calculation doesn't show which way it moves a threshold.", "threshold_shift_of_all_cells_V": {"mean": -0.1, "standard_error": 0.065, "cells": 128, "mean_from_the_stack_with_no_layer": 0.164}, "r2SCAN": {"vacuum_step_hafnia_less_silica_eV": -1.158, "slab_gap_eV": 3.494, "highest_filled_state_shares": {"Si": 0.0, "O": 0.95, "Hf": 0.05, "Sc": 0.01, "Nb": 0.0}, "lowest_empty_state_shares": {"Si": 0.01, "O": 0.34, "Hf": 0.02, "Sc": 0.02, "Nb": 0.61}, "threshold_shift_V": -0.246, "largest_force_left_eV_per_angstrom": 0.116, "dopants": {"Nb": {"effective_coordination_number": 4.76, "oxygen_bond_angstrom": 1.928, "share_of_its_oxygens_on_Si": 0.17, "share_of_its_oxygens_on_Hf": 0.61}, "Sc": {"effective_coordination_number": 5.69, "oxygen_bond_angstrom": 2.11, "share_of_its_oxygens_on_Si": 0.16, "share_of_its_oxygens_on_Hf": 0.79}}, "Si_O_Si_bridges": 45, "oxygens_on_one_Si": 6, "O_O_bonds": 0}, "structure_from_the_learned_potentials": {"cell_angstrom": [10.5, 10.5, 29.0], "elements": "Si O Si O O Si Si O Si O O O O Si O Si O O O O Si O Si O O Si Si Si O O O O Si O O Si O O O Si O O O Si O Si O O O O O O O Si Si O O O O O O O Si Si Si O Si O O Si O O O Hf O O O Hf Hf O Hf O O O O O O O O O O Hf O O O Hf O O O Hf O O O O O Hf O O O Hf O Hf O Hf Hf O Hf O O O O O Hf Hf O Hf Hf O O O Hf O Hf Hf O O Hf O O O Hf O Hf Hf Sc O O O O Nb O O Nb O O Sc O O O Sc Nb O O O O O Sc Nb", "tags": "000011000110111111111010000111101010110101001101010011001110000000001100122111212212122122211111112122112221221221221211122211112212211221222111111111111111111111111111", "positions_angstrom": [[4.75, 7.036, 8.571], [2.42, 5.132, 5.825], [0.911, 1.338, 6.09], [9.968, 1.146, 5.321], [0.329, 2.246, 11.8], [7.201, 5.514, 9.297], [4.015, 5.354, 6.202], [6.361, 6.863, 8.781], [9.177, 10.267, 5.754], [10.081, 8.156, 9.547], [5.968, 10.467, 11.664], [8.077, 5.046, 7.923], [8.596, 9.391, 14.258], [4.661, 0.699, 10.984], [7.128, 3.681, 12.346], [9.632, 8.724, 10.977], [5.973, 5.24, 14.557], [8.392, 6.11, 13.532], [4.575, 0.745, 9.355], [2.029, 8.692, 9.608], [1.295, 4.643, 9.253], [4.184, 5.686, 7.811], [3.125, 8.533, 10.816], [8.884, 2.545, 8.035], [4.571, 6.675, 5.414], [6.017, 2.934, 6.177], [1.333, 4.062, 6.418], [7.403, 0.195, 10.986], [8.438, 1.022, 11.975], [8.169, 5.928, 10.583], [3.507, 10.081, 11.28], [9.097, 10.41, 7.394], [0.37, 3.764, 11.222], [2.568, 8.235, 5.434], [4.922, 2.283, 11.344], [8.727, 3.839, 7.062], [8.112, 9.258, 10.765], [7.125, 1.056, 9.623], [7.56, 3.459, 5.973], [8.974, 5.992, 11.986], [10.188, 4.301, 6.425], [6.163, 4.418, 9.999], [1.618, 2.688, 5.584], [0.97, 7.788, 8.786], [1.315, 6.222, 8.963], [9.981, 0.93, 11.415], [4.386, 8.223, 7.51], [1.891, 4.244, 10.755], [6.209, 0.022, 7.429], [9.851, 0.841, 9.816], [0.701, 8.116, 7.252], [10.209, 9.089, 5.233], [10.309, 4.045, 9.695], [4.54, 4.733, 13.908], [6.171, 10.5, 5.799], [0.667, 1.459, 7.689], [9.698, 7.475, 12.017], [4.661, 4.619, 12.306], [4.206, 7.538, 10.044], [5.818, 1.536, 5.338], [7.659, 10.104, 5.224], [1.819, 3.884, 7.94], [4.148, 8.184, 5.888], [5.887, 1.155, 8.539], [1.2, 8.951, 5.947], [4.926, 4.071, 5.785], [9.696, 1.158, 8.28], [5.078, 9.391, 5.298], [10.056, 4.775, 12.186], [5.779, 3.722, 11.478], [1.77, 10.483, 5.959], [5.759, 2.565, 7.748], [1.458, 7.813, 20.108], [4.269, 2.484, 23.352], [0.268, 9.488, 21.764], [6.675, 0.712, 20.137], [4.118, 0.731, 19.692], [5.326, 9.46, 19.65], [6.934, 7.734, 22.249], [3.787, 5.92, 17.667], [4.271, 5.983, 23.351], [3.125, 0.735, 23.774], [1.485, 9.486, 18.137], [5.568, 7.732, 23.722], [6.31, 1.854, 17.963], [0.27, 5.986, 21.764], [5.519, 9.486, 21.765], [2.781, 7.992, 16.108], [0.316, 4.234, 23.719], [8.044, 2.484, 21.96], [8.047, 5.984, 21.959], [2.709, 0.701, 18.164], [6.642, 7.742, 20.144], [8.578, 4.292, 16.219], [4.083, 3.468, 14.805], [2.399, 4.369, 18.103], [8.925, 5.749, 18.712], [3.734, 9.218, 14.166], [8.375, 4.234, 23.772], [0.055, 6.175, 19.689], [5.516, 2.485, 21.765], [3.127, 7.735, 23.773], [3.57, 6.029, 14.361], [9.297, 0.708, 19.874], [0.265, 2.483, 21.761], [9.52, 2.483, 23.348], [3.124, 4.235, 23.776], [1.123, 4.166, 19.844], [5.566, 4.233, 23.721], [9.523, 9.483, 23.352], [1.426, 0.723, 20.139], [9.52, 5.983, 23.349], [0.318, 0.735, 23.721], [5.247, 5.954, 19.677], [1.684, 4.234, 22.248], [2.797, 9.485, 21.962], [9.967, 2.882, 16.465], [5.519, 5.984, 21.764], [5.964, 0.207, 15.584], [9.137, 9.494, 18.148], [1.34, 6.216, 18.158], [8.377, 0.736, 23.776], [4.271, 9.484, 23.35], [6.934, 0.734, 22.25], [6.601, 4.19, 19.979], [0.075, 9.504, 19.628], [5.13, 2.288, 16.138], [4.112, 7.674, 19.69], [2.794, 2.485, 21.963], [2.798, 5.983, 21.962], [5.166, 2.547, 19.57], [5.567, 0.736, 23.723], [1.683, 0.734, 22.247], [2.638, 7.793, 18.244], [3.636, 2.65, 17.991], [8.046, 9.485, 21.968], [1.685, 7.734, 22.247], [4.069, 9.412, 17.887], [8.376, 7.731, 23.775], [0.318, 7.736, 23.72], [6.933, 4.234, 22.247], [9.446, 7.844, 19.961], [5.342, 5.974, 16.368], [0.093, 2.288, 19.655], [7.966, 0.872, 14.835], [9.093, 2.935, 18.476], [6.475, 6.279, 18.014], [8.74, 7.422, 16.241], [3.547, 0.777, 16.277], [9.222, 7.712, 14.565], [2.611, 7.828, 12.205], [6.727, 9.521, 18.203], [7.918, 0.53, 18.436], [9.334, 2.396, 14.581], [8.618, 1.109, 16.715], [7.641, 4.346, 18.05], [1.156, 3.976, 16.639], [0.936, 1.789, 17.899], [6.676, 2.44, 14.849], [8.041, 7.707, 18.463], [2.577, 7.693, 14.206], [5.774, 4.085, 17.01], [0.006, 9.917, 11.732], [5.584, 7.944, 15.981], [4.016, 4.345, 19.788], [0.668, 7.676, 14.418], [7.812, 3.951, 14.254], [4.568, 9.517, 15.876]]}, "structure_after_r2SCAN": {"cell_angstrom": [10.5, 10.5, 29.0], "elements": "Si O Si O O Si Si O Si O O O O Si O Si O O O O Si O Si O O Si Si Si O O O O Si O O Si O O O Si O O O Si O Si O O O O O O O Si Si O O O O O O O Si Si Si O Si O O Si O O O Hf O O O Hf Hf O Hf O O O O O O O O O O Hf O O O Hf O O O Hf O O O O O Hf O O O Hf O Hf O Hf Hf O Hf O O O O O Hf Hf O Hf Hf O O O Hf O Hf Hf O O Hf O O O Hf O Hf Hf Sc O O O O Nb O O Nb O O Sc O O O Sc Nb O O O O O Sc Nb", "tags": "000011000110111111111010000111101010110101001101010011001110000000001100122111212212122122211111112122112221221221221211122211112212211221222111111111111111111111111111", "positions_angstrom": [[4.75, 7.036, 8.571], [2.42, 5.132, 5.825], [0.911, 1.338, 6.09], [9.968, 1.146, 5.321], [0.287, 2.236, 11.777], [7.164, 5.491, 9.236], [4.015, 5.354, 6.202], [6.361, 6.863, 8.781], [9.177, 10.267, 5.754], [10.095, 8.148, 9.558], [5.919, 10.461, 11.629], [8.077, 5.046, 7.923], [8.39, 9.314, 14.037], [4.604, 0.664, 10.925], [7.026, 3.633, 12.111], [9.581, 8.714, 10.96], [5.746, 5.173, 14.266], [8.208, 6.049, 13.39], [4.563, 0.676, 9.298], [2.055, 8.751, 9.472], [1.293, 4.643, 9.253], [4.184, 5.686, 7.811], [3.075, 8.536, 10.724], [8.884, 2.545, 8.035], [4.571, 6.675, 5.414], [6.017, 2.934, 6.177], [1.333, 4.062, 6.418], [7.358, 0.176, 10.956], [8.384, 0.982, 11.967], [8.123, 5.878, 10.508], [3.456, 10.058, 11.238], [9.097, 10.41, 7.394], [0.335, 3.752, 11.198], [2.568, 8.235, 5.434], [4.816, 2.255, 11.233], [8.727, 3.839, 7.062], [8.068, 9.248, 10.702], [7.106, 1.081, 9.626], [7.56, 3.459, 5.973], [8.896, 5.95, 11.906], [10.188, 4.301, 6.425], [6.084, 4.391, 9.818], [1.618, 2.688, 5.584], [0.97, 7.788, 8.786], [1.327, 6.226, 8.98], [9.938, 0.917, 11.415], [4.386, 8.223, 7.51], [1.862, 4.231, 10.758], [6.209, 0.022, 7.429], [9.817, 0.834, 9.816], [0.701, 8.116, 7.252], [10.209, 9.089, 5.233], [10.299, 4.045, 9.664], [4.326, 4.675, 13.591], [6.171, 10.5, 5.799], [0.667, 1.459, 7.689], [9.583, 7.447, 11.972], [4.534, 4.633, 11.998], [4.196, 7.542, 10.03], [5.818, 1.536, 5.338], [7.659, 10.104, 5.224], [1.819, 3.884, 7.94], [4.148, 8.184, 5.888], [5.887, 1.155, 8.539], [1.2, 8.951, 5.947], [4.926, 4.071, 5.785], [9.696, 1.158, 8.28], [5.078, 9.391, 5.298], [10.009, 4.773, 12.14], [5.672, 3.695, 11.273], [1.77, 10.483, 5.959], [5.759, 2.565, 7.748], [1.187, 7.746, 19.742], [3.981, 2.413, 22.979], [-0.019, 9.417, 21.391], [6.413, 0.634, 19.766], [3.859, 0.667, 19.326], [5.077, 9.395, 19.285], [6.647, 7.663, 21.876], [3.54, 5.849, 17.384], [3.984, 5.912, 22.978], [2.838, 0.664, 23.401], [1.24, 9.413, 17.764], [5.28, 7.662, 23.348], [6.06, 1.809, 17.609], [-0.017, 5.915, 21.39], [5.232, 9.416, 21.392], [2.637, 7.858, 15.835], [0.028, 4.163, 23.345], [7.757, 2.413, 21.587], [7.76, 5.914, 21.585], [2.454, 0.633, 17.81], [6.373, 7.681, 19.771], [8.357, 4.24, 15.932], [3.861, 3.367, 14.409], [2.138, 4.306, 17.763], [8.636, 5.653, 18.409], [3.47, 9.16, 13.91], [8.088, 4.163, 23.398], [-0.218, 6.095, 19.322], [5.229, 2.414, 21.392], [2.839, 7.664, 23.4], [3.337, 5.934, 14.072], [9.035, 0.637, 19.521], [-0.022, 2.412, 21.388], [9.233, 2.412, 22.975], [2.837, 4.164, 23.403], [0.855, 4.091, 19.478], [5.279, 4.162, 23.348], [9.236, 9.412, 22.979], [1.166, 0.655, 19.761], [9.232, 5.912, 22.976], [0.031, 0.664, 23.348], [4.968, 5.879, 19.312], [1.396, 4.164, 21.875], [2.509, 9.414, 21.588], [9.742, 2.815, 16.146], [5.232, 5.913, 21.391], [5.753, 0.141, 15.214], [8.879, 9.438, 17.788], [1.072, 6.148, 17.794], [8.09, 0.665, 23.403], [3.983, 9.414, 22.977], [6.646, 0.663, 21.877], [6.322, 4.117, 19.623], [-0.189, 9.436, 19.25], [4.887, 2.221, 15.794], [3.85, 7.608, 19.367], [2.506, 2.414, 21.59], [2.51, 5.912, 21.588], [4.888, 2.492, 19.212], [5.279, 0.665, 23.35], [1.396, 0.663, 21.873], [2.381, 7.717, 17.938], [3.366, 2.585, 17.634], [7.758, 9.414, 21.595], [1.398, 7.663, 21.874], [3.825, 9.338, 17.554], [8.089, 7.661, 23.402], [0.03, 7.665, 23.347], [6.645, 4.163, 21.874], [9.19, 7.773, 19.584], [5.054, 5.933, 16.04], [-0.172, 2.213, 19.297], [7.747, 0.828, 14.482], [8.822, 2.856, 18.15], [6.212, 6.208, 17.66], [8.515, 7.334, 16.048], [3.344, 0.7, 15.948], [9.023, 7.659, 14.391], [2.404, 7.77, 11.99], [6.458, 9.479, 17.818], [7.668, 0.473, 18.082], [9.133, 2.356, 14.281], [8.374, 1.048, 16.373], [7.358, 4.261, 17.709], [0.935, 3.906, 16.277], [0.661, 1.708, 17.529], [6.462, 2.386, 14.55], [7.771, 7.635, 18.118], [2.343, 7.612, 13.97], [5.486, 4.03, 16.673], [-0.048, 9.898, 11.726], [5.41, 7.878, 15.628], [3.738, 4.268, 19.454], [0.461, 7.629, 14.265], [7.601, 3.923, 14.032], [4.388, 9.449, 15.574]]}, "run_times": ["melt and quench of 2 cells with the learned potential PET-MAD, 64 runs (168 atoms): 2,104 to 5,550 s each on 4 vCPUs (AMD EPYC, Intel Xeon).", "r²SCAN relaxation, 128 runs (168 atoms): 101 to 1,248 s each on 16 vCPUs (AMD EPYC, Intel Xeon).", "HSE06 single point, 4 runs (168 atoms): 422 to 907 s each on 16 vCPUs (AMD EPYC, Intel Xeon)."]}